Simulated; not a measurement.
{"formula": "BaY2F8", "space_group": "C2/m", "property": "orbital make-up of the electronic states", "method": {"name": "r²SCAN, with Löwdin's projections of the states", "program": "our DFT code", "known_error": "In our tests on 61 crystals, our DFT code and VASP agreed within 0.05 eV on a centre and 1 point on a share nine times in ten, but another choice of orbitals often changes a share by 10 to 60% of itself, and typically moves a centre by 0.1 eV, or by 0.3 for an early metal's d and 0.7 for a metal's p."}, "notes": ["Our DFT code projects the states on free atoms' orbitals, made orthogonal by Löwdin's method, and our own script averages over energy, so counts and shares are approximate.", "A shell's centre is the mean energy of the middle 80% of its filled states, over all its element's atoms, and its marks are the means around their 10% and 90% points. Its count includes its share of the bonds, so a formally empty shell has one too.", "What a shell has below the lowest energy that is counted, as in the 2s bands of N, O and F, is left out, so its count can be short.", "Energies are from the valence-band top, and states are counted down to −12 eV, or −17 for Ba 5p. A shell may have gaps between its marks, so its centre is a mean and needn't be a level. Weight in a distant band can pull a mark far out, and the centre too.", "The shares of the highest filled and the lowest empty state are means over any states that are degenerate with them. Those within 0.3 eV can differ, since a flatter band nearby can outweigh that state.", "The rest of the states lies in shells that aren't named, such as most elements' outer s, or in no orbital, as between the atoms. Most metals' empty p shells aren't projected on, so their neighbours' counts and shares take in part of that weight.", "The empty d shell of Ba is projected on for the shares, and not for the counts.", "The d shells of Ba and Y are wide enough to take in part of the neighbours' states, so their weight in the filled states can be too high.", "These states are calculated without spin–orbit coupling, which would split Ba 5p.", "The remaining notes are on the crystal's structure and ground state.", "The gap of a halide in r²SCAN is typically 25 to 35% too narrow, by our tests."], "structure": {"cell": {"a": 6.979, "b": 10.497, "c": 4.267, "beta": 99.88}, "sites": [["Ba", "2a", 0, 0, 0], ["Y", "4h", 0, 0.3239, 0.5], ["F", "4g", 0, 0.2587, 0], ["F", "4i", 0.3913, 0, 0.2216], ["F", "8j", 0.1873, 0.1398, 0.5629]], "relaxed_in": "r²SCAN", "starting_structure": "a calculated one from the Materials Project"}, "values": {"filled_shells": {"Ba 5p": {"electrons_per_atom": 5.9, "centre_eV": -8.45, "lower_mark_eV": -8.5, "upper_mark_eV": -7.3}, "Y 4d": {"electrons_per_atom": 0.9, "centre_eV": -2.26, "lower_mark_eV": -2.9, "upper_mark_eV": -1.2}, "F 2p": {"electrons_per_atom": 5.6, "centre_eV": -1.41, "lower_mark_eV": -2.6, "upper_mark_eV": -0.4}}, "shares_within_0.3_eV_of_the_valence_band_top_percent": {"F 2p": 98, "Y 4d": 1, "the rest": 1}, "shares_within_0.3_eV_of_the_conduction_band_bottom_percent": {"Y 4d": 73, "Ba 5d": 13, "F 2p": 4, "the rest": 10}, "shares_of_the_highest_filled_state_percent": {"F 2p": 99, "the rest": 1}, "shares_of_the_lowest_empty_state_percent": {"Y 4d": 61, "Ba 5d": 5, "F 2p": 2, "the rest": 32}}, "ground_state": {"method": "r²SCAN", "program": "our DFT code", "energy_above_hull_meV_per_atom": 0, "magnetic_order": "none"}, "notes_on_the_results": {"notes": ["The highest energy at which Ba 5p holds most of the states is −8.34 eV, and the next band begins 5.25 eV above that."]}, "run_times": {"this_property": ["Our DFT code, r²SCAN single point with density of states, 2 runs (11 atoms, 150 k-points, 1,300-point k-mesh for the density of states): 18 to 19 s each on 16 vCPUs (AMD EPYC).", "Of these, the runs added for the analysis of the shells (methods run: r²SCAN) used 4.8 vCPU-minutes.", "Of these, the runs added for the analysis of the band edges (methods run: r²SCAN) used 5.1 vCPU-minutes.", "A calculation may also rest on runs that weren't added for it."]}}